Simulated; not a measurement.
{"material": "amorphous Si₅Te₇₇Se₁₈", "family": "selector and phase-change alloys", "design": {"base": "Te", "second": "Si", "second_percent": 5, "third": "Se", "third_percent": 18, "fourth": null, "fourth_percent": 0}, "nominal_atomic_percent": {"Se": 18.0, "Si": 5.0, "Te": 77.0}, "method": "One cell of this glass, which learned potentials quenched from the melt and DFT then relaxed. One cell's values scatter about the glass's. The melts were cooled under a load, which was chosen to bring six trial glasses near their measured densities. So fast a quench leaves more disorder than a real glass has, and the composition may really crystallise or unmix. VASP then calculated the cells in r²SCAN+rVV10 at one k-point, without spin. A cell counts as relaxed if no force is over 0.15 eV/Å. A learned potential proposes how the ions follow a strain or a field, and directions in which it slides are pinned. That can leave one cell's modulus a fifth too high. The moduli are Voigt's averages, an upper bound. Neighbours are counted within 0.4 Å of the sum of their covalent radii but not across four-membered rings, and their means are over the atoms. The mean bond length averages each kind of bond's median. The formation energy is from the elements' crystals and molecules, whose runs had their own cutoff and k-meshes, with no correction. The electrons' responses are plain r²SCAN's. The spectrum is of independent electrons on a finer mesh, with the empty bands raised by HSE06's shift. Tauc's line is fitted where α is 100,000 to 400,000 per cm. The index is at 1550 nm, from that spectrum alone. The index leaves out the defects' absorption, below the Tauc gap or under 0.25 eV in r²SCAN. A nearly gapless cell's index can be a fifth from the others'.", "check_against_measurements": {"summary": "Against measurements on chalcogenide films and glasses, this method's mean error, and its root-mean-square error in a change, were: density 3% low and 4% (32 cases, and 1 with no value); Young's modulus 14% low and 20% (32 cases); index 7% high and 11% (18 cases); dielectric constant κ 4% high and 24% (8 cases, and 2 with no value); Tauc gap 22% low and 29% (27 cases). Over amorphous materials of all sorts, they were 1% high and 2% for 50 bond lengths, and 1% high and 13% for 53 coordination numbers. Between like materials the Tauc gap did no better than predicting no change. There were too few cases to judge dielectric constant κ. No formation energy or thermal conductivity was compared.", "properties": {"density": {"bar": "met", "least_change_taken_as_resolved": "10%"}, "Young's modulus": {"bar": "missed, with an error in a change of 20%, against a bar of 13% and 44% for predicting no change", "least_change_taken_as_resolved": "22%"}, "refractive index": {"bar": "missed, with an error in a change of 11%, against a bar of 3.5% and 22% for predicting no change", "least_change_taken_as_resolved": "13%"}, "mean bond length": {"bar": "missed, with an error in a change of 2.7% among films, against a bar of 2% and 22% for predicting no change", "least_change_taken_as_resolved": "4%"}, "mean coordination number": {"bar": "missed, with an error in a change of 13% (15% among films), against a bar of 10% and 69% for predicting no change", "least_change_taken_as_resolved": "17%"}}, "failed": {"Tauc gap, between like materials": "an error in a change of 29%, against a bar of 9% and 24% for predicting no change"}}, "atoms_in_the_cell": {"Se": 18, "Si": 5, "Te": 77}, "density_g_per_cm3": 5.442, "youngs_modulus_gpa": 20.706, "mean_coordination": 2.3, "mean_bond_length_angstrom": 2.719, "formation_energy_ev_per_atom": 0.059, "bulk_modulus_gpa": 14.711, "shear_modulus_gpa": 8.181, "failures": [], "structure_from_the_learned_potential": {"cubic_cell_side_angstrom": 15.069, "positions_angstrom": {"Se": [[7.032, 9.195, 4.982], [13.083, 10.797, 5.436], [14.77, 5.421, 4.064], [10.814, 12.862, 0.808], [10.324, 0.628, 2.374], [2.94, 7.085, 5.314], [4.249, 9.697, 2.265], [11.276, 3.921, 12.622], [6.005, 3.264, 0.807], [11.077, 9.382, 8.033], [4.479, 5.286, 8.302], [13.639, 14.048, 3.634], [8.788, 11.662, 7.426], [14.214, 13.502, 7.399], [8.145, 5.461, 4.425], [10.834, 14.003, 5.677], [0.63, 9.132, 3.658], [12.595, 6.851, 14.111]], "Si": [[10.292, 9.134, 10.172], [1.357, 6.938, 3.674], [2.049, 9.935, 1.998], [12.941, 13.049, 5.63], [11.801, 0.239, 4.098]], "Te": [[6.078, 8.972, 7.493], [10.305, 6.672, 10.8], [1.583, 12.401, 1.639], [1.977, 5.424, 11.176], [9.966, 3.047, 5.756], [11.324, 10.288, 3.642], [0.827, 0.785, 14.823], [9.664, 4.77, 2.388], [1.745, 12.018, 13.883], [9.08, 1.267, 7.882], [4.868, 8.668, 10.346], [5.484, 14.117, 14.282], [8.457, 5.386, 13.948], [9.407, 14.299, 12.305], [14.504, 1.935, 1.888], [7.647, 14.333, 10.015], [4.5, 1.134, 0.69], [2.562, 1.731, 8.505], [14.964, 6.107, 7.642], [8.155, 0.988, 3.732], [12.097, 10.019, 11.659], [11.11, 7.154, 2.84], [13.983, 1.038, 12.124], [4.25, 11.063, 4.81], [1.654, 10.603, 8.012], [10.013, 8.003, 13.833], [1.367, 8.535, 15.04], [2.776, 8.158, 8.554], [4.172, 6.134, 13.301], [6.989, 13.403, 6.839], [5.474, 1.038, 10.43], [1.833, 14.337, 9.511], [3.466, 4.58, 5.879], [12.51, 10.871, 1.069], [5.348, 3.762, 3.282], [12.367, 0.936, 9.848], [10.853, 2.428, 14.701], [2.29, 3.041, 14.201], [8.371, 1.136, 13.997], [2.296, 6.129, 1.479], [4.621, 12.145, 7.572], [7.532, 5.314, 11.276], [0.23, 2.0, 6.85], [2.455, 0.272, 4.414], [13.791, 7.57, 9.645], [10.511, 5.358, 8.307], [8.174, 10.176, 1.723], [6.818, 2.863, 7.975], [7.373, 9.131, 13.022], [9.83, 7.55, 6.66], [0.866, 7.939, 11.349], [1.907, 12.575, 4.814], [12.56, 2.484, 4.978], [6.331, 6.692, 0.12], [10.255, 2.728, 10.534], [2.595, 3.52, 3.058], [4.417, 11.422, 11.107], [6.244, 7.081, 3.794], [4.468, 10.806, 13.825], [6.581, 14.041, 2.591], [13.897, 12.106, 13.505], [8.4, 12.185, 3.566], [3.67, 14.472, 11.981], [12.703, 6.616, 5.163], [9.0, 11.609, 14.502], [14.068, 3.567, 8.697], [0.109, 4.633, 13.35], [6.821, 6.248, 7.79], [13.027, 11.837, 9.511], [0.653, 11.429, 10.503], [4.358, 1.233, 6.23], [13.72, 7.837, 1.101], [12.543, 14.524, 13.908], [8.145, 10.361, 10.613], [5.291, 3.811, 12.245], [10.289, 13.073, 9.025], [13.388, 4.1, 0.624]]}}, "structure_relaxed_by_dft": {"cubic_cell_side_angstrom": 15.146, "positions_angstrom": {"Se": [[6.815, 9.15, 5.234], [13.067, 10.905, 5.485], [14.797, 5.408, 4.137], [10.676, 12.893, 0.657], [10.401, 0.777, 2.368], [2.991, 7.05, 5.271], [4.073, 9.474, 2.43], [11.572, 3.889, 12.603], [5.925, 3.152, 0.643], [11.073, 9.417, 8.166], [4.413, 5.164, 8.347], [13.704, 14.119, 3.615], [8.901, 11.656, 7.455], [14.308, 13.661, 7.396], [8.263, 5.464, 4.525], [10.886, 14.088, 5.64], [0.494, 9.071, 3.735], [12.244, 7.028, 14.346]], "Si": [[10.338, 9.215, 10.349], [1.314, 6.925, 3.702], [1.902, 9.857, 2.035], [13.014, 13.173, 5.634], [11.864, 0.257, 4.074]], "Te": [[6.023, 8.91, 7.878], [10.384, 6.77, 10.985], [1.627, 12.413, 1.985], [1.887, 5.419, 11.194], [10.255, 3.221, 5.989], [11.189, 10.44, 3.804], [0.677, 0.957, 14.96], [9.863, 4.828, 2.554], [2.02, 12.731, 14.227], [9.348, 1.205, 7.938], [4.714, 8.727, 10.782], [5.981, 14.303, 14.245], [8.5, 5.596, 14.111], [9.579, 14.458, 12.353], [14.467, 2.068, 2.004], [7.872, 14.437, 9.947], [4.381, 1.086, 0.416], [2.839, 1.773, 8.299], [0.008, 6.037, 7.77], [8.345, 1.214, 3.88], [12.394, 10.009, 11.615], [11.203, 7.216, 3.203], [14.083, 1.005, 12.16], [4.291, 10.982, 4.785], [1.716, 10.621, 7.798], [9.866, 8.232, 14.128], [1.154, 8.637, 15.121], [2.994, 8.238, 8.576], [4.119, 6.105, 13.357], [7.11, 13.429, 6.956], [5.7, 1.208, 10.023], [1.941, 14.613, 9.536], [3.529, 4.582, 5.881], [12.172, 10.835, 1.245], [5.456, 3.671, 3.149], [12.562, 0.867, 9.815], [11.036, 2.525, 14.743], [2.29, 3.059, 14.134], [8.113, 1.006, 13.925], [2.123, 6.1, 1.445], [4.695, 12.177, 7.642], [7.579, 5.434, 11.384], [0.348, 1.981, 6.821], [2.318, 0.182, 4.396], [13.833, 7.637, 9.679], [10.621, 5.359, 8.502], [7.65, 10.517, 1.695], [7.057, 2.756, 7.733], [7.048, 9.192, 13.03], [9.719, 7.592, 6.955], [1.026, 8.139, 11.059], [1.942, 12.535, 4.988], [12.734, 2.441, 5.045], [6.21, 6.601, 0.167], [10.501, 2.7, 10.573], [2.701, 3.6, 2.968], [4.54, 11.747, 10.889], [6.255, 6.991, 3.975], [4.212, 11.078, 13.656], [6.499, 14.505, 2.961], [14.647, 11.758, 13.32], [8.261, 12.382, 3.543], [3.911, 14.65, 11.652], [13.11, 6.621, 5.626], [8.833, 11.615, 14.493], [14.166, 3.454, 8.709], [0.086, 4.669, 13.199], [6.781, 6.157, 8.014], [13.226, 11.911, 9.459], [0.795, 11.41, 10.353], [4.423, 0.975, 5.962], [13.405, 7.736, 1.381], [13.002, 14.038, 13.574], [8.182, 10.45, 10.761], [5.338, 3.901, 12.18], [10.425, 13.029, 9.109], [13.087, 4.092, 0.786]]}}, "run_times": ["melt and quench on a learned NEP in LAMMPS, and an anneal on PET-MAD-S 1.6, 6 runs (100 atoms): 931 to 2,088 s each on 4 vCPUs (AMD EPYC).", "r²SCAN+rVV10 relaxation in VASP, 6 runs (100 atoms): 1,238 to 3,254 s each on 16 vCPUs (AMD EPYC, Intel Xeon).", "a step, with no result, 4 runs: 95 to 146 s each on 16 vCPUs (AMD EPYC).", "r²SCAN+rVV10 elastic constants in VASP, 6 runs (100 atoms): 1,051 to 2,745 s each on 16 vCPUs (AMD EPYC).", "HSE06 levels in VASP, 4 runs (100 atoms): 239 to 586 s each on 16 vCPUs (AMD EPYC).", "r²SCAN optical spectrum in VASP, 4 runs (100 atoms): 792 to 1,034 s each on 16 vCPUs (AMD EPYC)."]}